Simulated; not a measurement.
{"formula": "Ca2PdZn5", "space_group": "Cmcm", "property": "Bader charges", "method": {"name": "r²SCAN, with Bader's analysis of the density", "program": "our DFT code", "known_error": "In our tests on over 100 crystals, our DFT code's and VASP's mean charges of an element differed by 0.01 e in the median, and by about 0.3 e at most, in perchlorates, where our DFT code's match a calculation with all the electrons."}, "notes": ["Sites are numbered by element in the order of the structure's list, and are given only where an element's atoms differ by 0.05 e or more.", "A Bader charge is not an oxidation state: in a salt it's usually smaller, and in an alloy it also counts how the atoms share the space.", "Our own script averages the atoms' charges, and gives any maximum of the density on a bond between two like atoms of a non-metal or metalloid to those atoms.", "Electrons between the atoms, as in an electride, count as an atom's unless the density has a maximum there."], "structure": {"cell": {"a": 4.337, "b": 15.944, "c": 8.92}, "sites": [["Ca", "4a", 0, 0, 0], ["Ca", "4c", 0, 0.1941, 0.25], ["Pd", "4c", 0, 0.5583, 0.25], ["Zn", "4c", 0, 0.3989, 0.25], ["Zn", "8f", 0, 0.1868, 0.6105], ["Zn", "8f", 0, 0.3469, 0.5197]], "relaxed_in": "r²SCAN", "starting_structure": "a calculated one from the Alexandria database"}, "values": {"mean_charges_e": {"Ca": 1.4, "Pd": -1.22, "Zn": -0.31}, "charges_of_unlike_sites_e": {"Ca1": 1.43, "Ca2": 1.37, "Zn1": -0.13, "Zn2": -0.39, "Zn3": -0.33}, "mean_basin_volumes_Å3": {"Ca": 14.2, "Pd": 30.1, "Zn": 19.1}}, "ground_state": {"method": "r²SCAN", "program": "our DFT code", "energy_above_hull_meV_per_atom": 53, "magnetic_order": "none"}, "run_times": {"this_property": ["Our DFT code, r²SCAN single point with Bader charges (16 atoms, 288 k-points): 28 s on 16 vCPUs (Intel Xeon)."]}}